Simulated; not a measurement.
{"formula": "LiBaB9O15", "space_group": "R-3c", "property": "an insulator's quasiparticle gap, as photoemission measures it", "method": {"name": "G₀W₀, starting from the crystal as relaxed in r²SCAN", "program": "dft", "settings": {"start": "r²SCAN"}, "as_run": ["G₀W₀ from r²SCAN, by the DFT code, on the structure that r²SCAN relaxed in the DFT code, with the screening's full dependence on frequency and without spin–orbit coupling or phonons."], "by_quantity": ["band gap, least direct gap: G₀W₀ from r²SCAN"], "in_general": "One step of many-body perturbation theory corrects a starting functional's band edges for screened exchange and correlation. Excitons, phonons and spin–orbit coupling, which usually lower absorption edges, are left out. Started from r²SCAN it averaged 0.1 eV above 24 simple solids' measured gaps, and started from HSE06 0.3, scattering by 0.2. From r²SCAN, shallow filled d levels left gaps too narrow, by 1.4 eV in CuCl and 0.5 in ZnO, probably partly because our basis is incomplete. The DFT code calculates the quasiparticle levels. Our own scripts extrapolate them in plane waves and k-points, interpolate the corrections onto the crystal's denser bands, and for heavy atoms may estimate spin–orbit coupling from its effect in r²SCAN.", "caveats": ["Leaving out phonons usually makes such a gap too wide, but G₀W₀ itself can fall short here, and the two errors then partly cancel: against measured gaps with the phonons' narrowing removed, G₀W₀ from r²SCAN was 0.3 eV too narrow in MgO and 0.9 in LiF."]}, "notes": ["G₀W₀ from r²SCAN, by the DFT code, on the structure that r²SCAN relaxed in the DFT code, with the screening's full dependence on frequency and without spin–orbit coupling or phonons."], "caution": "Some of these results are doubtful; see the notes after them.", "values": {"band_gap_by_G₀W₀_from_r²SCAN_in_eV": 9.02, "least_direct_gap_by_G₀W₀_from_r²SCAN_in_eV": 9.02, "excess_of_the_least_direct_gap_over_the_band_gap_by_G₀W₀_from_r²SCAN_in_eV": 0}, "structure": {"cell": {"a": 11.019, "c": 17.066}, "sites": [["Li", "6a", 0, 0, 0.25], ["Ba", "6b", 0, 0, 0], ["B", "18e", 0.4309, 0, 0.25], ["B", "36f", 0.0652, 0.2688, 0.1888], ["O", "18e", 0.1725, 0, 0.25], ["O", "36f", 0.0158, 0.2686, 0.9723], ["O", "36f", 0.1056, 0.5513, 0.7936]], "relaxed_in": "r²SCAN", "starting_structure": "a measured one from the Crystallography Open Database"}, "notes_on_the_results": {"notes": ["Band gap by G₀W₀: 9.02 eV, direct, at Γ. Other k-points, in another valley or along a flat band, lie so near an edge in energy that whether the gap is direct is too close to tell. Taken at face value, the valence band is 0.04 eV lower at the zone-boundary point k = (0, 0.5, 1) than at Γ. Here k is in the reciprocal axes of the conventional cell.", "In r²SCAN, G₀W₀'s two edge states lie 6.23 eV apart. With bare exact exchange in place of r²SCAN's exchange and correlation they would lie 15.4 eV apart, so screening takes back 6.4 eV. The quasiparticles' weights Z are 0.82 at the top and 0.89 at the bottom.", "Convergence: 9 k-points, with the screening and the empty bands cut off at 100 eV, give an unconverged 8.27 eV. Extrapolating the mesh, from 4 and 9 points, changes that by 0.00 eV. Extrapolating the basis, by runs with harder PAW files and cutoffs of up to 260 eV on a coarser mesh, and by a remainder that is fitted to higher cutoffs in small cells, changes it by +0.75 eV. The numerical error is about ±0.11 eV, mostly from the basis.", "Leaving out phonons usually makes such a gap too wide, but G₀W₀ itself can fall short here, and the two errors then partly cancel: against measured gaps with the phonons' narrowing removed, G₀W₀ from r²SCAN was 0.3 eV too narrow in MgO and 0.9 in LiF. Spin–orbit coupling changes r²SCAN's gap by under 0.02 eV."], "on_the_method": {"caveats": ["The numerical error is about ±0.11 eV, mostly from the basis."], "uncertainty_of_the_calculation": {"band gap": "0.11 eV"}}}, "run_times": {"this_calculation": ["G₀W₀@r²SCAN quasiparticle energies with their ground state, 3 runs (52 atoms): from 20 s (4 k-points, 1,488 bands, 100 eV screening cutoff) to 34 s (1 k-point, 3,009 bands, 165 eV screening cutoff) on 16 vCPUs (AMD EPYC), summing to 80 s.", "G₀W₀@r²SCAN quasiparticle energies with their ground state, 2 runs (52 atoms, 1 k-point): 18 s (1,488 bands, 100 eV screening cutoff) and 36 s (1,591 bands, 105 eV screening cutoff) on 4 vCPUs (AMD EPYC).", "G₀W₀@r²SCAN quasiparticle energies with their ground state (52 atoms, 1 k-point, 5,824 bands, 260 eV screening cutoff): 96 s on 60 vCPUs (AMD EPYC).", "r²SCAN single point with band energies (52 atoms, 3×3×3 k-mesh, bands at 2 k-points): 12 s on 16 vCPUs (Intel Xeon).", "r²SCAN+SOC single point with band energies (52 atoms, 3×3×3 k-mesh, with a search for the band edges over many further k-points): 86 s on 16 vCPUs (Intel Xeon).", "Together these used 2.5 vCPU-hours."]}}